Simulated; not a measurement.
{"formula": "Cs2TlNpCl6", "space_group": "Pmmn", "property": "electric field gradients and quadrupole couplings", "method": {"name": "r²SCAN+U (U = 1 eV on Np)", "program": "dft", "known_error": "In our tests on 74 crystals, none a known magnet or with a U, 83 quadrupole couplings lay typically 10% from the measured ones, but small ones can be far off, and in four salts with nearly degenerate d orbitals Fe's Mössbauer splittings were mostly 1.6 to 3 times too large."}, "notes": ["The gradients are for atoms at rest. Vzz is the tensor's principal value of largest size. A coupling is the size of eQVzz/h, for the isotope's tabulated quadrupole moment Q (Stone, IAEA, INDC(NDS)-0833, 2021). A site's number counts its element's sites in the structure's order.", "Spin–orbit coupling is left out, which can move the gradients at and beside Tl and Np. In our tests it moved some heavy elements' by next to nothing, and Bi's in Bi₂Se₃ by over half.", "We haven't compared a gradient at Tl with measurement, so the known error doesn't cover it.", "The gradients are those of the magnetic state, whose order, uneven filling of the orbitals or slight distortion can give a site a gradient or an asymmetry that the structure's symmetry forbids. Where it makes a site's atoms differ, the largest is given. An NQR line leaves out the hyperfine field of that order, which would split it.", "The remaining notes are on the crystal's structure and ground state.", "The ground state's moments on neptunium are the spins alone, without the orbital moments that spin–orbit coupling brings. The real moments on neptunium, and their order, may be quite different, or they may vanish.", "With spin–orbit coupling a gap in r²SCAN+U is usually too narrow, so it needn't be nearer the real one than the gap without.", "r²SCAN+U can choose the wrong magnetic order, or give one to a crystal that really has none."], "caution": "The crystal's structure or ground state is in some doubt; see the notes after the results.", "values": {"sites": {"Cs": {"Vzz_1e21_V_per_m2": -2.87, "asymmetry": 0.74, "isotope": "133Cs", "quadrupole_coupling_size_MHz": 0.238, "highest_NQR_line_MHz": 0.048}, "Tl": {"Vzz_1e21_V_per_m2": 4.98, "asymmetry": 0.66}, "Np": {"Vzz_1e21_V_per_m2": null}, "Cl1": {"Vzz_1e21_V_per_m2": 2.95, "asymmetry": 0.48, "Vzz_axis": "towards a neighbouring Np", "isotope": "35Cl", "quadrupole_coupling_size_MHz": 5.83, "highest_NQR_line_MHz": 3.02}, "Cl2": {"Vzz_1e21_V_per_m2": 3.38, "asymmetry": 0.09, "Vzz_axis": "towards a neighbouring Np", "isotope": "35Cl", "quadrupole_coupling_size_MHz": 6.67, "highest_NQR_line_MHz": 3.34}, "Cl3": {"Vzz_1e21_V_per_m2": 3.52, "asymmetry": 0.0, "Vzz_axis": "towards a neighbouring Np", "isotope": "35Cl", "quadrupole_coupling_size_MHz": 6.96, "highest_NQR_line_MHz": 3.48}}}, "structure": {"origin_choice": 2, "cell": {"a": 7.882, "b": 11.533, "c": 8.688}, "sites": [["Cs", "4e", 0.25, 0.0309, 0.1978], ["Tl", "2a", 0.25, 0.25, 0.7104], ["Np", "2b", 0.25, 0.75, 0.7855], ["Cl", "4e", 0.25, 0.512, 0.796], ["Cl", "4f", 0.0117, 0.25, 0.4193], ["Cl", "4f", 0.5072, 0.25, 0.9858]], "relaxed_in": "r²SCAN+U (U = 1 eV on Np)", "starting_structure": "a calculated one from the Alexandria database"}, "ground_state": {"method": "r²SCAN+U", "program": "dft", "energy_above_hull_meV_per_atom": 34, "magnetic_order": "ferromagnetic", "kind_of_order_is_decided_in_this_method": false}, "notes_on_the_results": {"notes": ["In 10²¹ V/m², Vzz comes out as −9.14 (asymmetry 0.69) at Np. That isn't given as a value, since the f shell may be partly filled, and this calculation can't be relied on for which of its orbitals are filled.", "By Löwdin's projections, Cl1's p orbital along the axis of Vzz holds 1.76 electrons, and the two across it 1.85 each on average; Cl2's p orbital along the axis of Vzz holds 1.75 electrons, and the two across it 1.86 each on average; Cl3's p orbital along the axis of Vzz holds 1.76 electrons, and the two across it 1.86 each on average. These counts move charge from anions to cations, so they compare only between sites with like neighbours, and to about 0.03 electron. In our tests an imbalance of under 0.2 electron followed the gradient poorly.", "The remaining notes are on the crystal's structure and ground state.", "The magnetic order is undecided, since the lowest states are too close to rank with confidence. The spins lie 7.9 Å or more apart and hardly couple, so they would be paramagnetic at all but the lowest temperatures.", "The electrons with a U may settle in several states, and this is the lowest that a search found in this cell."]}, "run_times": {"this_property": ["r²SCAN+U single point with electric field gradients (20 atoms, 72 k-points, spin-polarised): 32 s on 16 vCPUs (AMD EPYC).", "r²SCAN+U single point (20 atoms, 72 k-points, spin-polarised): 91 s on 16 vCPUs (Intel Xeon).", "Together these used 33 vCPU-minutes."]}}